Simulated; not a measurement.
{"formula": "NbSe2", "space_group": "P-3m1", "property": "relaxed structure and formation energy", "method": {"name": "r²SCAN+rVV10", "program": "dft", "known_error": "On layered crystals in our tests, it missed measured formation enthalpies by 0.08 eV per atom and volumes by 1.9% on average. Its competing phases and elements may have used any of our builds. Put on one zero, their energies agreed within 0.13 meV per atom in nine of ten, but about one magnetic run in fifty ended in another state."}, "notes": ["A learned potential took the relaxation's first steps, and DFT finished it. No distortion of lower symmetry was looked for, except any that an order of spins or orbitals brings, so the crystal may be unstable against one.", "The hull is built from a list of measured and predicted phases of these elements, in the same method. Most of those were relaxed by a learned potential and then loosely by DFT, which in a few left the potential's cell as it was.", "In our tests the cohesive energies of 22 transition metals missed by 0.4 eV per atom on average, and a compound carries its elements' errors in proportion.", "The states at the Fermi level are averaged over about 0.1 eV.", "The formation energy is relative to bcc Nb and trigonal Se."], "values": {"formation_energy_eV_per_atom": -0.962, "energy_above_hull_meV_per_atom": 47, "cohesive_energy_eV_per_atom": 5.02, "band_gap_eV": 0.0, "states_at_fermi_level_per_eV_per_atom": 0.6, "unenhanced_sommerfeld_coefficient_mJ_per_K2_per_mol_of_atoms": 1.41, "density_g_per_cm3": 6.3, "volume_Å3_per_atom": 22.03, "magnetic_order": "none", "dimensions_of_bonding": 2, "is_polar": false, "nearest_neighbours_Å": {"Nb–Se": 2.6}, "neighbours": {"Nb": "6 Se at 2.60 Å and 6 Nb at 3.49 Å [NbSe₆ octahedron, angles 84 to 96°]", "Se": "3 Nb at 2.60 Å"}, "lowest_mixture_of_other_formulas": [{"formula": "Nb7Se12", "space_group": "C2/m", "share_of_atoms": 0.704, "formation_energy_eV_per_atom": -1.029, "structure_is_by_analogy": true}, {"formula": "NbSe3", "space_group": "P2_1/m", "share_of_atoms": 0.296, "formation_energy_eV_per_atom": -0.801, "structure_is_from": "the Materials Project"}], "energy_above_that_mixture_meV_per_atom": -1}, "measured": ["Measured on NbSe2 (P63/mmc): Sommerfeld coefficient 6.83 mJ/(K²·mol of atoms).", "Measured on NbSe2 (trigonal prismatic polymorph): band gap 0 eV (a metal, no gap).", "Measured on NbSe2 (P63/mmc): band gap 0 eV (a metal, no gap).", "Measured on NbSe2 (P63/mmc): density 6.3 g/cm³.", "Measured on NbSe2 (2H, P63/mmc): density 6.3 g/cm³.", "Measured on NbSe2 (hexagonal, high-temperature form): density 6.46 g/cm³.", "Measured on NbSe2 (P-6m2): volume 22.24 Å³/atom (diffraction).", "Measured on NbSe2 (P-6m2): volume 21.56 Å³/atom (diffraction)."], "structure": {"cell": {"a": 3.486, "c": 6.28}, "sites": [["Nb", "1a", 0, 0, 0], ["Se", "2d", "1/3", "2/3", 0.2626]], "relaxed_in": "r²SCAN+rVV10", "before_relaxation": {"source": "a calculated one from the Materials Project", "space_group": "P-3m1", "cell": {"a": 3.518, "c": 6.529}, "sites": [["Nb", "1a", 0, 0, 0], ["Se", "2d", "1/3", "2/3", 0.2522]]}}, "notes_on_the_results": {"notes": ["Through its 6 Se, Nb shares edges with 6 Nb.", "The strongest bonds, judged by their lengths, form layers, and the shortest contact between those is Se–Se at 3.60 Å.", "The crystal lies 47 meV per atom above another structure of this formula, a measured one (COD 1539310) in space group P6_3/mmc. That structure has a formation energy of −1.009 eV per atom and 22.5 Å³ per atom, and is listed with 6 atoms in its primitive cell. On its own mesh of k-points, that structure's gap is zero in r²SCAN+rVV10 (a full calculation may find another magnetic order, and a gap that differs by about 1 eV).", "Weak moments appear on a coarse mesh of k-points, but not on the finest."]}, "run_times": {"relaxation_and_ground_state": ["The learned potential PET-MAD, first guess at the structure, which DFT may not use (3 atoms): 9 s on 4 vCPUs (Intel Xeon).", "r²SCAN+rVV10 single point, 6 runs: from 4 s (3 atoms, 576 k-points, light settings) to 9 s (6 atoms, 288 k-points, spin-polarised, light settings) on 4 vCPUs (AMD EPYC), summing to 39 s.", "r²SCAN+rVV10 single point, 2 runs (6 atoms, 288 k-points, spin-polarised, light settings): 5 s each on 16 vCPUs (AMD EPYC).", "r²SCAN+rVV10 relaxation, 5 runs (3 atoms): from 9 s (3,600 k-points, 5 steps) to 16 s (3,600 k-points, spin-polarised, 5 steps) on 16 vCPUs (AMD EPYC), summing to 58 s.", "r²SCAN+rVV10 single point with band energies (3 atoms, 847 k-points, bands at 348 k-points): 9 s on 4 vCPUs (AMD EPYC).", "Together these used 22 vCPU-minutes."]}}